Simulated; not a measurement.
{"formula": "Ca2IrZn3Ge4", "space_group": "P-4m2", "property": "Mössbauer parameters", "of": {"nucleus": "193Ir"}, "method": {"name": "r²SCAN", "program": "dft", "known_error": "These runs use's own PAW data, which differ from the ground state's."}, "notes": ["Spin–orbit coupling is left out, which can move the gradients at and beside Ir. In our tests it moved some heavy elements' by next to nothing, and Bi's in Bi₂Se₃ by over half."], "structure": {"cell": {"a": 4.188, "c": 10.631}, "sites": [["Ca", "2g", 0, 0.5, 0.243], ["Ir", "1a", 0, 0, 0], ["Zn", "1b", 0.5, 0.5, 0], ["Zn", "2g", 0, 0.5, 0.6387], ["Ge", "1c", 0.5, 0.5, 0.5], ["Ge", "1d", 0, 0, 0.5], ["Ge", "2g", 0, 0.5, 0.8688]], "relaxed_in": "r²SCAN", "starting_structure": "a calculated one from the Alexandria database"}, "values": {"sites": {"Ir": {"isomer_shift_mm_per_s": -0.4, "quadrupole_splitting_mm_per_s": -1.55, "Vzz_1e21_V_per_m2": -10.0, "asymmetry": 0, "Vzz_axis": "along c"}}}, "ground_state": {"method": "r²SCAN", "program": "dft", "energy_above_hull_meV_per_atom": 95, "magnetic_order": "none"}, "notes_on_the_results": {"notes": ["The parameters are for atoms at rest. Velocities are for the γ ray of 73 keV. The splitting has the sign of eQVzz, for the ground level's tabulated quadrupole moment Q of +751 mb (Stone, IAEA, INDC(NDS)-0833, 2021).", "By Löwdin's projections in the DFT code, Ir's d orbitals hold 8.23 electrons, and dxy + dx²−y² − (dxz + dyz)/2 − dz² is +0.06, with z along the axis of Vzz. These counts move charge from anions to cations, so they compare only between sites with like neighbours, and to about 0.03 electron. A positive imbalance makes Vzz more positive, but uneven p orbitals, which aren't counted, often outweigh it.", "The isomer shift is against Ir metal, from the density at the nucleus by a straight line that is fitted to the measured shifts of 7 sites. So few sites make the known error itself unsure, and five of them are complex ions, which we calculated in salts of our own choice."]}, "run_times": {"this_property": ["r²SCAN single point with electric field gradients (10 atoms, 2,250 k-points): 76 s on 4 vCPUs (Intel Xeon).", "r²SCAN single point with electric field gradients on a coarser k-mesh as a check (10 atoms, 968 k-points): 46 s on 4 vCPUs (Intel Xeon).", "r²SCAN single point (10 atoms, 486 k-points): 32 s on 4 vCPUs (AMD EPYC).", "Together these used 10 vCPU-minutes."]}}